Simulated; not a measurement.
{"fragment": "SiCl4", "formula": "SiCl4", "covered_by": "CH3*, 10 in the cell, or 6.5 a nm²", "face": "TaSi₂(10-12)", "about": "Part of a network of reactions for the thermal atomic layer deposition of TaSi2 on itself. The slab was cut from the crystal at rev-vdW-DF2's lattice (a = 4.800, c = 6.586 Å), and is 7.6 Å thick, with its lowest 52% of atoms held and Si outermost. In rev-vdW-DF2 it had the lowest surface energy of 24 endings of 6 low-index faces that aren't polar, each in its smallest cell, at chemical potentials midway between those of the film's equilibria with its two neighbouring solids. In rev-vdW-DF2's tests of this slab with Cl, CO and an adatom, a finer k-mesh than the energies' moved an energy of adsorption by up to 0.009 eV (0.6%), a wider cell (where the site was the same) by 0.01 eV (0.7%), and more held layers by 0.06 eV (3.8%), where the percentages are of those energies' mean size.", "method": "Plane-wave PAW DFT in our DFT code. rev-vdW-DF2 made the structures and vibrations, from starts that learned potentials proposed, and r²SCAN+rVV10, optB88-vdW and RPBE are single points on those structures. optB88-vdW is close kin to rev-vdW-DF2, so their agreement shows little. RPBE has no dispersion, so it binds large fragments too weakly, to the slab and to each other. A star marks what is adsorbed. Energies are electronic, with no zero-point energy unless they say so. PET-MAD ran with D3 dispersion. The slab is Ta27Si60, with its lowest 45 atoms held, in a cell of 1.53 nm² by 27.5 Å, with a dipole correction. Its k-mesh is 2×2 shifted for structures and 3×3 shifted for energies, which are extrapolated from a Gaussian smearing of 0.2 eV. Each energy had a search for lower electronic states. rev-vdW-DF2's also tested for a magnet, and the other methods have spin only where it found one. In a bond or a structure the slab's atoms are marked (s) and the layer's (l), and z is from the slab's highest atom under the layer alone. Atoms count as bonded within 1.22 times the sum of their covalent radii plus 0.1 Å, and hollows of different stacking aren't told apart. Wavenumbers are with the slab held still, so by the reduced mass the stretch of a bond to one of its atoms is too low, by up to about half where that atom is much the lighter. The layer is held still too, so the stretch of a heavy atom's bond to one of its light atoms can be several times too low. The layer's copies are spectators, and whatever the equation names is added to them. Every structure has that same count, which stay whole on the slab but are arranged anew, and its energy is taken against the layer alone, as its own search arranged it, which needn't be the lowest way. What is added can squeeze the spectators into the rest of a small cell, which can cost more than on a wide face at this coverage. Only a metal atom that is added, bare or in a complex, may bond to spectators, and not if one of its ligands is their like. Any other bond to one counts as another species, and so as another step. Whether such a layer would form, or last at a process's temperature, isn't tested here.", "the_layer_alone_in_rev-vdW-DF2": {"copies_by_their_bonds": {"C to 1 Si": 6, "C to 1 Si and 1 Ta; H to 1 Ta": 4}, "it_rebuilds_the_face": "It moves atoms of the slab by up to about 0.9 Å."}, "known_errors": ["Against 9 binding energies of H, O and small molecules on Ru, Rh and Ir, derived from measurements, the mean absolute error was 0.33 eV (29% of the mean size) in rev-vdW-DF2, 0.49 (43%) in r²SCAN+rVV10, 0.33 (29%) in optB88-vdW and 0.29 (25%) in RPBE. In rev-vdW-DF2, all of them were too strong. RPBE's error is mostly that of NH₃ and two alkanes, which it binds too weakly or not at all. In rev-vdW-DF2, 7 differences between them of over 0.2 eV (0.61 on average) were 25% off, and 100% had the right sign. So rev-vdW-DF2 missed our pass mark (0.2 eV and 25%, with differences under 50% off and 85% right in sign). Trends between faces are barely tested. No measured case had a halogen, a precursor or a large ligand, or was on Mo or a compound.", "That check is of clean faces. Among spectators only two values were checked, water's binding among O on Ru and CO's barrier to burning among O on Rh (with 0.44 of a layer, against the measured 0.5), and the mean absolute error was 0.18 eV (20% of the mean size) in rev-vdW-DF2, 0.33 (37%) in r²SCAN+rVV10, 0.18 (21%) in optB88-vdW and 0.27 (30%) in RPBE. These are too few for a pass.", "A lower arrangement may exist. A fragment that is no step's reactant has seldom had such a start.", "Of 161 random states and tops on covered faces, a search twice as long from another seed found one lower by over 0.1 eV for 29 (18%), by 1.12 eV at most, and only a higher one for 25. It found one for 1 of the 2 that had none.", "In 14 random cases with no spin in the narrower cells, VASP's r²SCAN+rVV10 gave the saddles' heights over their two ends within 0.008 eV of this program's on average (1.0% of their mean size), and 0.04 eV at worst."], "search": "The learned potential PET-MAD relaxed 112 starts, and then 64 changes to the lowest. The starts brought the free molecule down onto the layer or into a hole in it, or took its poses from the clean face, so a lower form may lie behind a barrier. Another learned potential relaxed the lowest again. DFT relaxed 5 of the proposed structures.", "reaction": "SiCl4(g) → SiCl4*", "its_energy_eV": {"covered": {"rev-vdW-DF2": -0.35, "r²SCAN+rVV10": -0.38, "optB88-vdW": -0.5, "RPBE": 0.22, "range": "0.72 eV, 199% of their mean size (0.15 eV without RPBE)", "signs": "differ, but only by RPBE's"}, "clean": {"rev-vdW-DF2": -0.41, "r²SCAN+rVV10": -0.42, "optB88-vdW": -0.52, "RPBE": 0.22}}, "rise_from_the_clean_face_eV": {"rev-vdW-DF2": 0.06, "r²SCAN+rVV10": 0.04, "optB88-vdW": 0.03, "RPBE": -0.01, "range": "0.07 eV, of values near zero (0.03 eV without RPBE)", "signs": "too near zero to tell"}, "in_rev-vdW-DF2": {"bonded": "it lies clear of the slab", "bonded_on_the_clean_face": "no bond to the slab", "bonds_to_the_slab_Å": "none, and the nearest contact is 4.31 Å", "own_bonds_Å": {"Cl1–Si2": 2.04, "Si2–Cl3": 2.03, "Si2–Cl4": 2.04, "Si2–Cl5": 2.04}, "bader_charge_e": -0.01, "bader_charges_e": {"Cl1": -0.72, "Si2": 2.87, "Cl3": -0.71, "Cl4": -0.72, "Cl5": -0.72}, "work_function_eV": {"the_layer_alone": 3.65, "with_it": 3.62}, "wavenumbers_cm-1": "16 18 22 29 33 38 139 140 207 208 208 395 582 584 596", "to_the_nearest_spectators_Å": ["Cl4–H(l) 2.96", "Cl4–H(l) 3.00", "Cl1–H(l) 3.10"], "structure_Å": "Cl1 0.00 0.00 4.69; Si2 0.89 1.84 4.71; Cl3 0.98 2.53 6.62; Cl4 -0.21 3.12 3.56; Cl5 2.77 1.68 3.94; H(l) -2.70 3.76 2.10; H(l) 1.93 4.19 1.76; H(l) 1.12 0.06 1.80"}, "doubts": ["Some of these results are doubtful; see the notes after them."], "notes_on_the_results": {"doubts": ["SiCl4*, with the layer, moves an atom of the slab by about 0.87 Å, so it doesn't simply lie on the face as that was cut."]}, "run_times": ["a search for a fragment's layers with the learned potential PET-MAD (167 atoms): 6,184 s on 16 vCPUs (AMD EPYC).", "anneals by molecular dynamics, and relaxations with a learned potential, and not DFT (127 atoms): 109 s on one shared H100.", "relaxations with a learned potential, and not DFT, 2 runs (127 to 132 atoms): 2 s each on one shared H100.", "rev-vdW-DF2 relaxation of a slab in our DFT code, 9 runs (127 to 132 atoms): 189 to 1,103 s each on 16 vCPUs (AMD EPYC, Intel Xeon).", "rev-vdW-DF2 single point on a slab in our DFT code, with a search for lower electronic states, 4 runs (127 to 132 atoms): 55 to 528 s each on 16 vCPUs (AMD EPYC, Intel Xeon).", "a search for a fragment's poses with the learned potential PET-MAD (92 atoms): 596 s on 16 vCPUs (AMD EPYC).", "a search for a fragment's poses among spectators with the learned potential PET-MAD (132 atoms): 803 s on 16 vCPUs (Intel Xeon).", "r²SCAN+rVV10 single point on a slab in our DFT code, with a search for lower electronic states, 2 runs (127 to 132 atoms): 207 to 260 s each on 16 vCPUs (AMD EPYC).", "optB88-vdW single point on a slab in our DFT code, with a search for lower electronic states, 2 runs (127 to 132 atoms): 179 to 195 s each on 16 vCPUs (Intel Xeon).", "RPBE single point on a slab in our DFT code, with a search for lower electronic states, 2 runs (127 to 132 atoms): 72 to 141 s each on 16 vCPUs (AMD EPYC, Intel Xeon).", "rev-vdW-DF2 force constants of an adsorbate by finite differences in our DFT code (132 atoms): 775 s on 16 vCPUs (AMD EPYC)."]}